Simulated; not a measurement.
{"step": "Al(CH3)2ClI* → Al(CH3)2I* + Cl*", "face": "θ-CuAl₂(001)", "about": "Part of a network of reactions for the thermal atomic layer deposition of CuAl2 on itself. The slab was cut from the crystal at rev-vdW-DF2's lattice (a = 6.044, c = 4.870 Å), and is 7.1 Å thick, with its lowest 55% of atoms held and Al outermost. In rev-vdW-DF2 it had the lowest surface energy of 29 endings of 9 low-index faces that aren't polar, each in its smallest cell, at chemical potentials midway between those of the film's equilibria with its two neighbouring solids. In rev-vdW-DF2's tests of this slab with Cl, CO and an adatom, a finer k-mesh than the energies' moved an energy of adsorption by up to 0.07 eV (5.8%), a wider cell (where the site was the same) by 0.02 eV (1.8%), and more held layers by 0.10 eV (8.0%), where the percentages are of those energies' mean size. The film is taken to be this form of the crystal, though it may grow in another, or be amorphous.", "method": "Plane-wave PAW DFT in our DFT code. rev-vdW-DF2 made the structures and vibrations, from starts that learned potentials proposed, and r²SCAN+rVV10, optB88-vdW and RPBE are single points on those structures. optB88-vdW is close kin to rev-vdW-DF2, so their agreement shows little, and RPBE has no dispersion, so it binds large fragments too weakly. A star marks what is adsorbed. Each fragment is alone in its cell on a clean face, where a film that grows is crowded and rough. Energies are electronic, with no zero-point energy unless they say so. The slab is Al64Cu24, with its lowest 48 atoms held, in a cell of 1.46 nm² by 27.5 Å, with a dipole correction. Its k-mesh is 3×3 for structures and 3×3 for energies, which are extrapolated from a Gaussian smearing of 0.2 eV. Each energy had a search for lower electronic states. rev-vdW-DF2's also tested for a magnet, and the other methods have spin only where it found one. Wavenumbers are with the slab held still, so by the reduced mass the stretch of a bond to one of its atoms is too low, by up to about half where that atom is much the lighter. Reactants and products are each at their lowest found, and apart, from runs that aren't among those timed here. Atoms count as bonded within 1.22 times the sum of their covalent radii plus 0.1 Å, and hollows of different stacking aren't told apart.", "search": "The learned potential PET-MAD began 18 scans and 40 guesses with the bonds half made, and refined the lowest, which it also tried at 24 other places. Another learned potential climbed from 32 copies of the lowest tops. DFT tried 2 of the lowest paths, and a lower one may exist. Moves between sites and conformers are taken to be faster than the step. One calculator jumped between all these structures, which is the likely cause of any warning on its trajectory's energy.", "known_errors": ["Against 15 barriers of small molecules on Ru, Rh, Ir and NiAl, derived from measurements (three are those of functionals that match molecular beams, one of them RPBE), the mean absolute error was 0.41 eV (46% of the mean size) in rev-vdW-DF2, 0.50 (55%) in r²SCAN+rVV10, 0.35 (39%) in optB88-vdW and 0.16 (18%) in RPBE. On average rev-vdW-DF2 put the 7 from the gas 0.56 eV (77%) too low, the 5 splittings on the surface 0.29 eV (31%) too low and the 3 recombinations 0.28 eV (22%) too high. In rev-vdW-DF2, 29 differences between them of over 0.2 eV (0.87 on average) were 58% off, and 86% had the right sign. So rev-vdW-DF2 missed our pass mark (0.2 eV and 25%, with differences under 50% off and 85% right in sign). RPBE met it. Trends between faces are barely tested. No measured case had a halogen, a precursor or a large ligand, or was on Mo or a silicide.", "In all 26 whole reactions that were checked against tabulated enthalpies (of metal halides, carbonyls and RuO₄), all four methods put the way from the gaseous precursor to the film too far uphill, by a mean 1.6 to 1.9 eV a molecule (47% to 57% of the mean size). Their spread doesn't show this error, and how it's shared among the steps is unknown.", "A random 162 steps were searched again on PET-MAD alone, about three times as hard and from another seed. In rev-vdW-DF2 its top was over 0.1 eV lower (about 14% of a typical barrier) in 24, and that much higher in 11. Only 10 of the lower ones were converged saddles that lead to the products, and those were at most 0.5 eV lower.", "As a test of the program alone, VASP made r²SCAN+rVV10 single points on the same structures for 1099 steps of smaller fragments without spin. Its barriers differed from our DFT code's by a mean 0.004 eV (0.6% of their mean size), and by at most 0.03."], "outcome": "The top is a saddle that was converged on DFT's forces, with a negative curvature along its mode. DFT relaxations from its two sides gave the structures before and after it. Those could stop at 0.05 eV/Å, so either may be a shelf and no true minimum.", "reaction_energy_eV": {"rev-vdW-DF2": -0.02, "r²SCAN+rVV10": -0.01, "optB88-vdW": 0.01, "RPBE": 0.03, "range": "0.05 eV, of values near zero (0.03 eV without RPBE)", "signs": "too near zero to tell"}, "in_rev-vdW-DF2": {"apart": {"Al(CH3)2ClI*": "Cl to 1 Al; I to 1 Al", "Al(CH3)2I*": "Al to 2 Al; I to 1 Al", "Cl*": "Cl to 1 Al"}, "along_the_path": {"before": {"parting_Al1–Cl10_Å": 2.31, "bonded": "Cl to 1 Al; I to 1 Al"}, "top": {"eV_against_the_top_on_the_structures_mesh": 0.0, "parting_Al1–Cl10_Å": 2.69, "bonded": "Al to 1 Al; Cl to 1 Al; I to 1 Al"}, "after": {"eV_against_the_top_on_the_structures_mesh": -0.32, "parting_Al1–Cl10_Å": 4.46, "bonded": "Al to 2 Al; Cl to 1 Al; I to 1 Al"}}, "at_the_top": {"bonds_to_the_slab_Å": {"Al1–Al(s)": [3.07], "Cl10–Al(s)": [2.26], "I11–Al(s)": [2.81]}, "own_bonds_Å": {"Al1–C2": 1.97, "Al1–C6": 2.0, "Al1–Cl10": 2.69, "Al1–I11": 2.73}, "bader_charge_e": -1.02, "bader_charges_e": {"Al1": 2.04, "C2": -0.69, "C6": -0.72, "Cl10": -0.88, "I11": -0.73}, "work_function_eV": {"clean": 4.06, "with_it": 4.36}, "largest_move_of_a_slab_atom_Å": 0.32, "wavenumbers_cm-1": "90i 25 36 53 54 71 91 111 125 137 170 176 197 221 261 540 566 588 642 665 719 1138 1176 1374 1380 1399 1403 2890 2928 2964 2997 2998 3018", "structure_Å": "Al1 0.00 0.00 2.99; C2 0.33 1.18 4.52; H3 0.73 2.15 4.18; H4 -0.59 1.40 5.09; H5 1.07 0.73 5.20; C6 1.49 -1.32 2.86; H7 1.53 -1.69 3.90; H8 1.39 -2.20 2.21; H9 2.46 -0.84 2.64; Cl10 -1.87 1.83 2.38; I11 -2.10 -1.74 3.04; Al(s) 0.47 -0.64 0.02; Al(s) -1.42 1.24 0.25; Al(s) -2.38 -1.82 0.25"}}, "run_times": ["a search for a fragment's poses with the learned potential PET-MAD (99 atoms): 742 s on 16 vCPUs (AMD EPYC).", "a search for a step's saddles with the learned potential PET-MAD (99 atoms): 1,850 s on 16 vCPUs (AMD EPYC).", "rev-vdW-DF2 search for a saddle and its ends in our DFT code, with the learned potential PET-MAD choosing the steps, 3 runs (99 atoms): 985 to 7,802 s each on 16 vCPUs (AMD EPYC).", "rev-vdW-DF2 relaxation of a slab in our DFT code (88 atoms): 45 s on 16 vCPUs (AMD EPYC).", "rev-vdW-DF2 single point on a slab in our DFT code, with a search for lower electronic states, 3 runs (88 to 99 atoms): 40 to 454 s each on 16 vCPUs (AMD EPYC).", "r²SCAN+rVV10 single point on a slab in our DFT code, with a search for lower electronic states, 2 runs (88 to 99 atoms): 124 to 167 s each on 16 vCPUs (AMD EPYC).", "optB88-vdW single point on a slab in our DFT code, with a search for lower electronic states, 2 runs (88 to 99 atoms): 56 to 57 s each on 16 vCPUs (AMD EPYC).", "RPBE single point on a slab in our DFT code, with a search for lower electronic states, 2 runs (88 to 99 atoms): 32 to 62 s each on 16 vCPUs (AMD EPYC).", "searches for saddles and their ends with a learned potential, and not DFT (99 atoms): 23 s on one shared H100.", "rev-vdW-DF2 relaxation of a held top in our DFT code, with the learned potential PET-MAD choosing the steps (99 atoms): 193 s on 16 vCPUs (AMD EPYC).", "rev-vdW-DF2 force constants of an adsorbate by finite differences in our DFT code, 2 runs (99 atoms): 1,125 to 1,494 s each on 16 vCPUs (AMD EPYC)."]}